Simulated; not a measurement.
{"material": "amorphous Ti₁O₁.₇₁N₀.₁₉ on GaN", "family": "amorphous insulators on GaN and silicon carbide", "design": {"channel": "GaN", "host": "Ti", "guest": null, "share": 0.3, "nitrogen": 0.1}, "what": "band alignment of amorphous Ti₁O₁.₇₁N₀.₁₉ on GaN(0001)", "method": "The line-up is the mean of 10 stacks in r²SCAN, and the insulator's edges are the median of 6 vibrating cells in dielectric-dependent PBE0. All were quenched with the learned potential PET-MAD. The channel's edges are HSE06's, with spin–orbit coupling. The code is our DFT code, but for the channel's lattice and spin–orbit shift and the permittivity, which are VASP's. The interfaces are abrupt, with no interlayer. A stack has a gap if r²SCAN gives it over 0.3 eV at its one k-point. The others are averaged in, and the barriers are unsound if they are the majority. VASP is version 6.6.1, in our patched build r9 for the channel, and our patched build r10 for the permittivity. Stacks and cells of the glass are tested by their structures, with limits of our own, and those that fail are left out of the means. A stack fails if no chain of bonds leads through its insulator, if it holds a molecule of N₂, or if it partly crystallised. A cell of the glass fails for either of the last two reasons, and also counts as partly crystallised if neighbouring cations' bond-order vectors q₆ overlap by over 0.5 on average. One with a bond between two anions is also run in r²SCAN on 2×2×2 k-points, and fails unless it has a gap of at least 0.5 eV there. Any that fail several tests are counted under only one. The method's own check against measurements was made without these tests. In 4 of the 6 cells of the glass that count, the conduction edge passes over a different number of empty levels in the snapshot than at rest, so its shift with the vibrations is partly a change of level. PET-MAD gives forces in two ways, as the gradient of its energy and by a quicker direct prediction, which needn't agree with it. The glass alone was quenched with the gradient. The stacks, and the glasses in the method's own check against measurements, were quenched with the direct forces. On average, the middles of the stacks' films are 89% as dense as the glass. In 2 of the 10 stacks that count, the film has a bond between two anions. The optical permittivity is from r²SCAN in VASP.", "check_against_measurements": {"summary": "Barriers for holes were compared with 18 photoemission values from three groups, mostly of simple oxides on GaN. A change of insulator within one group's values was 0.63 eV off, against 1.03 eV for predicting no change, but among the metal oxides alone it was hardly better than predicting no change. Barriers for electrons failed the same check (1.6 eV off, no better than no change), and oxynitrides, the interface's own dipole and the other properties are unchecked.", "properties": {"barrier for holes": {"bar": "missed, with an error in a change of 0.63 eV, where 0.5 was allowed and predicting no change gives 1.03", "least_change_taken_as_resolved": "0.65 eV"}}, "failed": {"barrier for electrons": "an error in a change of 1.63 eV, against a bar of 0.50 and 1.60 for predicting no change"}}, "known_limit": "Against 12 measured cases on GaN and SiC, ten of this method's conduction edges were within about 0.8 eV, as often high as low. MgO's was about 3 eV too low, and that of an oxide of Al and Ti 1.5 eV too high. So a change in the barrier for electrons between insulators was no better than predicting none.", "caveats": ["By our own rule, a cell is partly crystallised if its cations' strongest Bragg peak is over half a perfect crystal's. Glassy ones have 0.15 to 0.4 of it, and some lie between.", "The hybrid's gaps of these glasses can miss those of real films by about 2 eV either way. Silica's is 9.9 eV against a measured 8.9 (Afanas'ev and Stesmans, 2000), and MgO's barriers on GaN are 2.3 eV for holes and 0.1 for electrons, against a measured 1.2 and 2.8 (Supardan and colleagues, 2019)."], "against_photoemission": "This very pair wasn't compared. In the check's TiO₂ on GaN, the insulator's conduction edge over the channel's valence edge is 0.53 eV above one group's measured value, and the barrier for holes is 0.34 eV above one group's measured value. Nitrogen moves the valence edge, and this design may miss by another amount.", "percent_of_stacks_with_a_gap": 90.0, "channel_gap_ev": 3.154, "values": {"electron_barrier_ev": 0.563, "hole_barrier_ev": 0.427, "insulator_gap_ev": 4.144, "density_g_cm3": 3.338, "optical_permittivity": 4.99}, "standard_errors_of_sampling": {"electron_barrier_ev": 0.059, "hole_barrier_ev": 0.096, "insulator_gap_ev": 0.083, "density_g_cm3": 0.057, "optical_permittivity": 0.105}, "tests_of_the_structures": {"stacks": {"calculated": 10, "passed": 10}, "cells_of_the_glass": {"calculated": 6, "passed": 6}}, "definitions": "The barrier for holes is the channel's valence edge less the insulator's, and that for electrons is the insulator's conduction edge less the channel's. By our own rule, the glass's valence edge passes over one filled level for every 20 anions, which in oxides usually puts it 0.2 to 0.7 eV under the highest, and with nitrogen can put it further. Its conduction edge passes over up to as many empty levels that are spread over fewer than ten atoms.", "run_times": ["r²SCAN and HSE06 on the channel's crystal in our DFT code (4 atoms): 11 s on 16 vCPUs (Intel Xeon).", "melt and quench of the insulator on the channel with PET-MAD, 10 runs (287 atoms): 618 to 3,534 s each on 16 vCPUs (AMD EPYC, Intel Xeon).", "r²SCAN relaxation of the stack in our DFT code, 10 runs (377 atoms): 411 to 953 s each on 16 vCPUs (AMD EPYC, Intel Xeon).", "melt, quench and vibrations of the glass with PET-MAD, on its energy's gradient, 6 runs (105 atoms): 2,239 to 2,509 s each on 4 vCPUs (AMD EPYC).", "r²SCAN relaxation of the glass in our DFT code, 6 runs (105 atoms): 143 to 423 s each on 16 vCPUs (AMD EPYC).", "levels of the glass in our DFT code, once with HSE06 and twice with dielectric-dependent PBE0, 6 runs (105 atoms): 266 to 446 s each on 16 vCPUs (AMD EPYC, Intel Xeon)."]}